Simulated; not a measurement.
{"formula": "Hf12ZrN7", "space_group": "R-3", "property": "plasma frequency and Fermi velocity", "method": {"name": "r²SCAN", "program": "The DFT code and BoltzTraP2 26.3.1", "known_error": "In our tests on 28 metals, its plasma frequencies missed the measured ones by 13% in the median and were mostly too high, most of all in the magnets Fe and FeSn, at 1.7 and 2.6 times the measured."}, "notes": ["BoltzTraP2 interpolated the bands from 7790 irreducible k-points. The sums over the Fermi surface are at 300 K, without spin–orbit coupling. The plasma frequency is Drude's, unscreened. All electrons are taken to have one mean free path λ, which isn't calculated. Correlations that make electrons heavier are left out."], "structure": {"cell": {"a": 11.523, "c": 7.895}, "sites": [["Hf", "18f", 0.0265, 0.4379, 0.6624], ["Hf", "18f", 0.0532, 0.8782, 0.3307], ["Zr", "3a", 0, 0, 0], ["N", "3b", 0, 0, 0.5], ["N", "18f", 0.0522, 0.872, 0.8316]], "relaxed_in": "r²SCAN", "starting_structure": "a calculated one from the Alexandria database"}, "values": {"plasma_frequency_eV": 2.21, "rms_fermi_velocity_1e5_m_per_s": 2.24, "resistivity_times_mean_free_path_1e-16_ohm_m2": 24.2, "lowest_plasma_frequency_eV": 2.05, "highest_plasma_frequency_eV": 2.51, "resistivity_times_mean_free_path_along_best_axis_1e-16_ohm_m2": 19.0, "resistivity_times_mean_free_path_along_worst_axis_1e-16_ohm_m2": 28.1}, "ground_state": {"method": "r²SCAN", "program": "dft", "energy_above_hull_meV_per_atom": 94, "magnetic_order": "none"}, "notes_on_the_results": {"notes": ["The plasma frequency is 2.05 eV in the ab plane and 2.51 along c, with a root mean square of 2.21. On their own k-mesh, these sums have 0.56 states per eV and atom at the Fermi level.", "The resistivity times λ is 28.1 × 10⁻¹⁶ Ω m² in the ab plane and 19.0 along c, with a harmonic mean of 24.2."]}, "run_times": {"this_property": ["r²SCAN single point with band energies, 3 runs (20 atoms, 162 k-points): from 1.9 min to 3.0 min (both of those: bands at 320 k-points) on 4 vCPUs, summing to 7.3 min.", "r²SCAN single point with band energies, 8 runs (20 atoms, 162 k-points): from 18 s (bands at 125 k-points) to 3.3 min (bands at 1,298 k-points) on 16 vCPUs, summing to 12 min.", "r²SCAN single point with band energies, 6 runs (20 atoms, 162 k-points): from 4 s (bands at 320 k-points) to 8 s (bands at 1,299 k-points) on one H100 GPU, summing to 43 s.", "BoltzTraP2, band interpolation and Boltzmann transport, 5 runs (20 atoms, 8 bands): from 4 s (44 irreducible k-points) to 42 s (2,410 irreducible k-points) on 4 vCPUs (AMD EPYC), summing to 64 s.", "BoltzTraP2, band interpolation and Boltzmann transport (20 atoms, 8 bands, 7,790 irreducible k-points): 2.7 min on 32 vCPUs (Intel Xeon).", "Together these used 5.2 vCPU-hours and 43 s of an H100."]}}